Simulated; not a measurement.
{"material": "amorphous In₅₅Zn₄₅ oxide", "nominal_atomic_percent": {"In": 24.18, "O": 56.04, "Zn": 19.78}, "how_its_cells_were_made": "The learned potential PET-MAD-S 1.6 cooled 6 melts of about 99 atoms (starting temperature 2900 to 3400 K) at 65 to 220 K/ps, with its pressure corrected to DFT's, to 45% of their starting temperature, and then to 300 K in a few ps. VASP, in r²SCAN+rVV10 without spin, then relaxed each glass's atoms and volume at 0 K. Springs kept the hot anions from pairing. So fast a quench leaves more disorder than a real glass has, and the composition may really crystallise or unmix.", "cell": "Number 4 of 6. One cell's values scatter about the glass's.", "atoms_in_the_cell": {"In": 24, "O": 56, "Zn": 20}, "structure": {"method": "A learned potential's quench, last relaxed in r²SCAN+rVV10 by our DFT code.", "cubic_cell_side_angstrom": 10.91, "positions_angstrom": {"In": [[1.57, 0.1, 5.65], [5.51, 7.5, 5.77], [3.9, 2.64, 5.26], [4.62, 10.57, 3.81], [6.68, 4.52, 7.23], [5.44, 10.59, 6.93], [1.83, 1.13, 1.7], [9.45, 3.56, 1.77], [5.93, 5.52, 3.36], [8.95, 10.78, 6.78], [4.83, 2.61, 9.01], [5.11, 0.09, 10.59], [8.63, 6.39, 9.75], [5.46, 7.61, 9.06], [10.24, 0.93, 10.29], [0.21, 8.81, 8.67], [9.88, 0.94, 3.87], [8.46, 7.02, 1.93], [8.67, 7.04, 6.75], [8.59, 4.5, 4.67], [2.58, 9.19, 0.43], [5.9, 8.67, 1.33], [2.75, 8.05, 3.5], [4.64, 2.81, 2.03]], "O": [[1.03, 9.31, 6.81], [7.04, 10.09, 0.04], [10.32, 7.0, 8.22], [5.02, 4.84, 1.64], [8.99, 10.31, 2.58], [5.42, 6.22, 7.4], [0.25, 3.83, 7.62], [8.71, 1.84, 0.64], [0.25, 2.17, 2.61], [0.5, 10.55, 0.72], [0.11, 5.0, 2.34], [1.51, 7.9, 1.71], [4.63, 0.63, 8.64], [7.53, 7.92, 8.49], [9.73, 7.41, 0.33], [8.42, 5.32, 7.96], [2.54, 1.61, 6.57], [4.82, 3.55, 6.99], [4.64, 8.89, 10.55], [9.74, 10.27, 8.92], [6.08, 9.34, 5.14], [6.71, 7.6, 2.9], [0.55, 10.32, 3.93], [3.18, 0.24, 0.44], [8.08, 0.43, 4.94], [0.87, 2.29, 9.96], [7.92, 3.17, 6.16], [2.46, 4.03, 4.61], [9.17, 2.19, 8.87], [9.13, 4.48, 10.75], [5.6, 3.37, 3.93], [3.04, 3.62, 9.0], [1.99, 8.37, 9.52], [7.09, 5.95, 5.33], [6.36, 4.0, 9.4], [9.15, 8.85, 5.9], [1.37, 7.19, 4.74], [1.02, 5.32, 10.33], [2.6, 3.16, 1.48], [3.14, 9.58, 5.03], [4.16, 6.1, 9.76], [6.22, 10.62, 2.48], [10.04, 5.72, 5.53], [8.71, 2.71, 3.57], [4.22, 6.58, 4.37], [8.07, 5.12, 2.68], [2.35, 6.32, 7.23], [3.99, 9.08, 2.28], [5.46, 2.08, 0.22], [6.84, 6.85, 0.08], [10.5, 1.13, 6.07], [4.55, 8.72, 7.42], [9.94, 7.81, 3.21], [7.24, 10.84, 7.87], [3.43, 1.36, 3.27], [5.26, 1.04, 5.37]], "Zn": [[10.54, 3.9, 9.5], [2.65, 5.74, 5.34], [6.95, 2.01, 4.76], [0.45, 6.42, 0.91], [7.61, 9.7, 3.93], [0.41, 5.67, 7.15], [3.82, 5.12, 7.92], [7.86, 2.98, 10.06], [5.62, 5.25, 10.83], [2.29, 6.48, 9.55], [1.69, 2.53, 8.02], [2.12, 3.73, 10.69], [1.48, 3.74, 3.02], [10.81, 8.67, 4.94], [7.85, 9.67, 9.29], [2.72, 8.39, 6.91], [10.64, 9.31, 2.07], [7.74, 0.4, 1.46], [10.88, 6.22, 3.81], [9.64, 2.73, 7.06]]}}, "density": {"method": "The volume that VASP's r²SCAN+rVV10 gave after the learned potential's quench.", "known_error": "It was 4% from the measured density (root mean square) in 45 oxide glasses and dense films.", "g_per_cm3": 6.34}, "thermal_conductivity": {"method": "Calculated by the harmonic theory of Allen and Feldman, in r²SCAN+rVV10 without spin, by our plane-wave PAW DFT code. That relaxed the cell's atoms again at its volume, to 0.003 eV/Å, and found its force constants by perturbation theory, at 500 eV and Γ. They were interpolated to 4×4×4 wavevectors, with the long-ranged forces of the Born charges. A mode's diffusivity sums its couplings to the others by the heat flux, and we gave that sum's delta function a Gaussian's standard deviation of 0.93 meV, which is four spacings of the lower half of the modes. The modes have Bose–Einstein statistics, and the structure is frozen at every temperature. Anharmonicity, the long free paths of sound waves, any electrons' heat and a film's interfaces are left out.", "known_error": "It usually reads low, and it failed its check on films. For about 55 bulk oxide glasses at room temperature, it gave a median 0.8 of the measured value, and 0.65 to 1.1 for eight in ten. About a quarter of those were measured as diffusivities, which we multiplied by our own heat capacities. For 19 oxide and nitride films the median was 0.8 too, but that range was 0.5 to 1.6, and it predicted the changes between one laboratory's films no better than assuming none. In–Zn and In–Ga–Zn oxides read 0.45 to 0.75, and no oxide of Hf or Zr could be checked. Other temperatures are nearly unchecked, and the cold values can be much lower still, as Si₃N₄'s was at 100 K.", "at_300_k_w_per_m_k": 0.759, "along_x_y_and_z_at_300_k_w_per_m_k": [0.783, 0.75, 0.744], "by_temperature_w_per_m_k": {"100 K": 0.447, "150 K": 0.576, "200 K": 0.662, "250 K": 0.72, "300 K": 0.759, "400 K": 0.805, "500 K": 0.83, "600 K": 0.844}}, "dielectric_response": {"method": "Perturbation theory in r²SCAN+rVV10 by our DFT code, on a shifted 2×2×2 mesh, with the ions' part from the harmonic modes at Γ. One soft mode can dominate that part in a cell.", "known_error": "These weren't themselves checked against measurements. In 356 oxide cells both constants were a median 2% above those of a method in VASP, whose static constant erred by about 25% against measured oxides. That one was 1.6 to 1.8 times too high for five of nine films with much La or Zr, and only 0.4 to 0.6 of the four highest measured constants, those of Nb₂O₅, SrTa₂O₆, LaLuO₃ and a bismuth borate.", "electronic_dielectric_constant": 4.5, "static_dielectric_constant": 15.4, "mean_born_charges_e": {"In": 3.18, "O": -2.13, "Zn": 2.14}}, "notes_on_the_results": {"remarks": ["2 of the 6 melts showed Bragg peaks at first, and ended amorphous only when cooled again, faster."]}, "run_times": ["r²SCAN+rVV10 relaxation, perturbation theory with a field and Allen–Feldman sums in our DFT code (100 atoms): 630 s on 16 vCPUs (AMD EPYC)."]}